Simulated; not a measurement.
{"series": "XPS shifts: perfect cells of amorphous InGaZnO₄ of low density (4.75 g/cm³)", "what_changes": "the cell, or the atom", "about": "These values are gathered from the members' own records, and the series may have further members that aren't given here. A pair of members is compared in the methods that have both. The methods disagree on it if two put it in opposite orders, each by more than any stated margin, and it's otherwise too close to tell if one is within that margin. Signs are counted likewise. A percentage is null where the mean size is within the margin. Agreement between methods doesn't show that they're right.", "quantities": [{"quantity": "the binding energy of O 1s less In 3d's, less the same in crystalline In₂O₃, in eV", "methods_and_checks": ["Plane-wave PAW DFT in VASP 6.6.1, with the potentials In_d, Ga_d_GW, Zn, O and H, at 450 eV, in a periodic amorphous cell of about 72 metal atoms, made self-consistent at the one k-point (¼, ¼, ¼). Each run begins with a rough one in PBEsol, which in a charged cell gives a BRMIX warning, as it starts from neutral atoms. Every run is a single point at a structure that r²SCAN relaxed in our DFT code, in a cell that a learned potential had quenched. r²SCAN and LAK are meta-GGAs, and HSE06 is a screened hybrid. A shift is a core electron's binding energy, as XPS sees it, less its element's mean in the perfect cell. An initial-state shift has no hole, and is that of the depth of r²SCAN's 1s level, for the metals too. A shift with the hole comes from the cost in total energy of taking an electron from one atom's O 1s, In 3d, Ga 2p or Zn 2p shell and out of the cell, while the valence electrons relax, without spin, and the atoms and the other core electrons are held. That cost less the 1s level's depth is set against its mean over eight O, or two atoms of that metal, drawn at random from the perfect cell, and the difference is added to the initial-state shift. So a cell's drawn atoms of one element have the same mean shift in every method, and the methods' agreement on the metals is partly by construction. The crystals were relaxed in r²SCAN in VASP, and then run likewise. In, Ga and Zn count as bonded to O within 2.65, 2.35 and 2.5 Å, and to H within 2.45, 2.2 and 2.25, and H to O within 1.3. An initial-state shift can have the wrong sign beside a defect: in our first 450 or so defects, r²SCAN's hole added 0.4 to 1.0 eV at a hydroxyl, and took 0.3 to 1.0 eV from a metal with trapped electrons, 0.2 ± 0.1 from a hydride's metal and 0.1 ± 0.2 from an O beside a vacancy. Beside a charged defect that was alone, with no free carriers, the shifts would be roughly 0.2 eV higher for each positive charge and lower for each negative one, which can be 100% of them, and that isn't added. The few drawn atoms leave the zero of the shifts with a hole unsure by about 0.04 eV, or 8% of a shift of 0.5 eV. In five defects' cells, a cutoff of 600 eV or four k-points moved r²SCAN's shifts by at most 0.01 eV, or 2% of their mean size. Between gases, such shifts were within about 5% of those of PySCF with all electrons, though each metal had only two or three gases. No larger cell was tried, and no second code has repeated a film. Against hydroxyls' measured O 1s shifts in eight crystalline hydroxides and oxyhydroxides, r²SCAN's were 14% (0.16 eV) off on average, mostly too small, which passes our bar of 25%. LAK's and HSE06's were 12% off. In amorphous InGaZnO₄, ZnGa₂O₄ and ZnAl₂O₄, seven separations of O 1s from a metal's line, less the same in that metal's own oxide, were 92% (0.23 eV) off in r²SCAN, which misses that bar, though the sources themselves scatter by 0.1 to 0.3 eV. The shifts of metal–metal bonds in GaSe and InSe had the right sign and were 33% too small, but are too few for a test. No shift at a vacancy or a hydride was checked."], "members": [{"member": "cell 1", "r²SCAN": 0.05, "LAK": 0.08, "HSE06": 0.02}, {"member": "cell 2", "r²SCAN": 0.21, "LAK": 0.22, "HSE06": 0.2}, {"member": "cell 3", "r²SCAN": 0.16, "LAK": 0.19, "HSE06": 0.09}, {"member": "cell 4", "r²SCAN": 0.06, "LAK": 0.08, "HSE06": 0.04}, {"member": "cell 5", "r²SCAN": 0.17, "LAK": 0.19, "HSE06": 0.13}, {"member": "cell 6", "r²SCAN": 0.05, "LAK": 0.07, "HSE06": 0.01}, {"member": "cell 7", "r²SCAN": 0.14, "LAK": 0.21, "HSE06": 0.08}, {"member": "cell 8", "r²SCAN": 0.04, "LAK": 0.07, "HSE06": 0.0}], "agreement": {"margin": 0.05, "all methods": {"on_each_member's_sign": {"agree": 4, "disagree": 0, "too_close_to_tell": 4}, "on_each_pair's_order": {"agree": 14, "disagree": 0, "too_close_to_tell": 14}}, "LAK against r²SCAN": {"on_each_member's_sign": {"agree": 5, "disagree": 0, "too_close_to_tell": 3}, "on_each_pair's_order": {"agree": 16, "disagree": 0, "too_close_to_tell": 12}, "mean_difference": 0.0287, "mean_absolute_difference_as_percent_of_the_mean_size": 26.1, "mean_absolute_difference_in_changes_between_members_as_percent_of_their_mean_size": 23.2}, "HSE06 against r²SCAN": {"on_each_member's_sign": {"agree": 4, "disagree": 0, "too_close_to_tell": 4}, "on_each_pair's_order": {"agree": 15, "disagree": 0, "too_close_to_tell": 13}, "mean_difference": -0.0387, "mean_absolute_difference_as_percent_of_the_mean_size": 35.2, "mean_absolute_difference_in_changes_between_members_as_percent_of_their_mean_size": 29.5}}}, {"quantity": "the binding energy of O 1s less Ga 2p's, less the same in crystalline β-Ga₂O₃, in eV", "methods_and_checks": ["Plane-wave PAW DFT in VASP 6.6.1, with the potentials In_d, Ga_d_GW, Zn, O and H, at 450 eV, in a periodic amorphous cell of about 72 metal atoms, made self-consistent at the one k-point (¼, ¼, ¼). Each run begins with a rough one in PBEsol, which in a charged cell gives a BRMIX warning, as it starts from neutral atoms. Every run is a single point at a structure that r²SCAN relaxed in our DFT code, in a cell that a learned potential had quenched. r²SCAN and LAK are meta-GGAs, and HSE06 is a screened hybrid. A shift is a core electron's binding energy, as XPS sees it, less its element's mean in the perfect cell. An initial-state shift has no hole, and is that of the depth of r²SCAN's 1s level, for the metals too. A shift with the hole comes from the cost in total energy of taking an electron from one atom's O 1s, In 3d, Ga 2p or Zn 2p shell and out of the cell, while the valence electrons relax, without spin, and the atoms and the other core electrons are held. That cost less the 1s level's depth is set against its mean over eight O, or two atoms of that metal, drawn at random from the perfect cell, and the difference is added to the initial-state shift. So a cell's drawn atoms of one element have the same mean shift in every method, and the methods' agreement on the metals is partly by construction. The crystals were relaxed in r²SCAN in VASP, and then run likewise. In, Ga and Zn count as bonded to O within 2.65, 2.35 and 2.5 Å, and to H within 2.45, 2.2 and 2.25, and H to O within 1.3. An initial-state shift can have the wrong sign beside a defect: in our first 450 or so defects, r²SCAN's hole added 0.4 to 1.0 eV at a hydroxyl, and took 0.3 to 1.0 eV from a metal with trapped electrons, 0.2 ± 0.1 from a hydride's metal and 0.1 ± 0.2 from an O beside a vacancy. Beside a charged defect that was alone, with no free carriers, the shifts would be roughly 0.2 eV higher for each positive charge and lower for each negative one, which can be 100% of them, and that isn't added. The few drawn atoms leave the zero of the shifts with a hole unsure by about 0.04 eV, or 8% of a shift of 0.5 eV. In five defects' cells, a cutoff of 600 eV or four k-points moved r²SCAN's shifts by at most 0.01 eV, or 2% of their mean size. Between gases, such shifts were within about 5% of those of PySCF with all electrons, though each metal had only two or three gases. No larger cell was tried, and no second code has repeated a film. Against hydroxyls' measured O 1s shifts in eight crystalline hydroxides and oxyhydroxides, r²SCAN's were 14% (0.16 eV) off on average, mostly too small, which passes our bar of 25%. LAK's and HSE06's were 12% off. In amorphous InGaZnO₄, ZnGa₂O₄ and ZnAl₂O₄, seven separations of O 1s from a metal's line, less the same in that metal's own oxide, were 92% (0.23 eV) off in r²SCAN, which misses that bar, though the sources themselves scatter by 0.1 to 0.3 eV. The shifts of metal–metal bonds in GaSe and InSe had the right sign and were 33% too small, but are too few for a test. No shift at a vacancy or a hydride was checked."], "members": [{"member": "cell 1", "r²SCAN": -0.29, "LAK": -0.25, "HSE06": -0.27}, {"member": "cell 2", "r²SCAN": -0.3, "LAK": -0.25, "HSE06": -0.29}, {"member": "cell 3", "r²SCAN": -0.29, "LAK": -0.24, "HSE06": -0.29}, {"member": "cell 4", "r²SCAN": -0.14, "LAK": -0.1, "HSE06": -0.14}, {"member": "cell 5", "r²SCAN": -0.15, "LAK": -0.1, "HSE06": -0.15}, {"member": "cell 6", "r²SCAN": -0.29, "LAK": -0.26, "HSE06": -0.28}, {"member": "cell 7", "r²SCAN": -0.24, "LAK": -0.18, "HSE06": -0.27}, {"member": "cell 8", "r²SCAN": -0.34, "LAK": -0.3, "HSE06": -0.35}], "agreement": {"margin": 0.05, "all methods": {"on_each_member's_sign": {"agree": 8, "disagree": 0}, "on_each_pair's_order": {"agree": 13, "disagree": 0, "too_close_to_tell": 15}}, "LAK against r²SCAN": {"on_each_member's_sign": {"agree": 8, "disagree": 0}, "on_each_pair's_order": {"agree": 14, "disagree": 0, "too_close_to_tell": 14}, "mean_difference": 0.045, "mean_absolute_difference_as_percent_of_the_mean_size": 17.6, "mean_absolute_difference_in_changes_between_members_as_percent_of_their_mean_size": 13.0}, "HSE06 against r²SCAN": {"on_each_member's_sign": {"agree": 8, "disagree": 0}, "on_each_pair's_order": {"agree": 13, "disagree": 0, "too_close_to_tell": 15}, "mean_difference": 0.0, "mean_absolute_difference_as_percent_of_the_mean_size": 3.9, "mean_absolute_difference_in_changes_between_members_as_percent_of_their_mean_size": 20.9}}}, {"quantity": "the binding energy of O 1s less Zn 2p's, less the same in crystalline ZnO, in eV", "methods_and_checks": ["Plane-wave PAW DFT in VASP 6.6.1, with the potentials In_d, Ga_d_GW, Zn, O and H, at 450 eV, in a periodic amorphous cell of about 72 metal atoms, made self-consistent at the one k-point (¼, ¼, ¼). Each run begins with a rough one in PBEsol, which in a charged cell gives a BRMIX warning, as it starts from neutral atoms. Every run is a single point at a structure that r²SCAN relaxed in our DFT code, in a cell that a learned potential had quenched. r²SCAN and LAK are meta-GGAs, and HSE06 is a screened hybrid. A shift is a core electron's binding energy, as XPS sees it, less its element's mean in the perfect cell. An initial-state shift has no hole, and is that of the depth of r²SCAN's 1s level, for the metals too. A shift with the hole comes from the cost in total energy of taking an electron from one atom's O 1s, In 3d, Ga 2p or Zn 2p shell and out of the cell, while the valence electrons relax, without spin, and the atoms and the other core electrons are held. That cost less the 1s level's depth is set against its mean over eight O, or two atoms of that metal, drawn at random from the perfect cell, and the difference is added to the initial-state shift. So a cell's drawn atoms of one element have the same mean shift in every method, and the methods' agreement on the metals is partly by construction. The crystals were relaxed in r²SCAN in VASP, and then run likewise. In, Ga and Zn count as bonded to O within 2.65, 2.35 and 2.5 Å, and to H within 2.45, 2.2 and 2.25, and H to O within 1.3. An initial-state shift can have the wrong sign beside a defect: in our first 450 or so defects, r²SCAN's hole added 0.4 to 1.0 eV at a hydroxyl, and took 0.3 to 1.0 eV from a metal with trapped electrons, 0.2 ± 0.1 from a hydride's metal and 0.1 ± 0.2 from an O beside a vacancy. Beside a charged defect that was alone, with no free carriers, the shifts would be roughly 0.2 eV higher for each positive charge and lower for each negative one, which can be 100% of them, and that isn't added. The few drawn atoms leave the zero of the shifts with a hole unsure by about 0.04 eV, or 8% of a shift of 0.5 eV. In five defects' cells, a cutoff of 600 eV or four k-points moved r²SCAN's shifts by at most 0.01 eV, or 2% of their mean size. Between gases, such shifts were within about 5% of those of PySCF with all electrons, though each metal had only two or three gases. No larger cell was tried, and no second code has repeated a film. Against hydroxyls' measured O 1s shifts in eight crystalline hydroxides and oxyhydroxides, r²SCAN's were 14% (0.16 eV) off on average, mostly too small, which passes our bar of 25%. LAK's and HSE06's were 12% off. In amorphous InGaZnO₄, ZnGa₂O₄ and ZnAl₂O₄, seven separations of O 1s from a metal's line, less the same in that metal's own oxide, were 92% (0.23 eV) off in r²SCAN, which misses that bar, though the sources themselves scatter by 0.1 to 0.3 eV. The shifts of metal–metal bonds in GaSe and InSe had the right sign and were 33% too small, but are too few for a test. No shift at a vacancy or a hydride was checked."], "members": [{"member": "cell 1", "r²SCAN": -0.43, "LAK": -0.38, "HSE06": -0.37}, {"member": "cell 2", "r²SCAN": -0.28, "LAK": -0.22, "HSE06": -0.25}, {"member": "cell 3", "r²SCAN": -0.39, "LAK": -0.32, "HSE06": -0.36}, {"member": "cell 4", "r²SCAN": -0.26, "LAK": -0.19, "HSE06": -0.22}, {"member": "cell 5", "r²SCAN": -0.22, "LAK": -0.17, "HSE06": -0.19}, {"member": "cell 6", "r²SCAN": -0.3, "LAK": -0.24, "HSE06": -0.26}, {"member": "cell 7", "r²SCAN": -0.44, "LAK": -0.37, "HSE06": -0.4}, {"member": "cell 8", "r²SCAN": -0.46, "LAK": -0.42, "HSE06": -0.46}], "agreement": {"margin": 0.05, "all methods": {"on_each_member's_sign": {"agree": 8, "disagree": 0}, "on_each_pair's_order": {"agree": 18, "disagree": 0, "too_close_to_tell": 10}}, "LAK against r²SCAN": {"on_each_member's_sign": {"agree": 8, "disagree": 0}, "on_each_pair's_order": {"agree": 18, "disagree": 0, "too_close_to_tell": 10}, "mean_difference": 0.0588, "mean_absolute_difference_as_percent_of_the_mean_size": 16.9, "mean_absolute_difference_in_changes_between_members_as_percent_of_their_mean_size": 11.9}, "HSE06 against r²SCAN": {"on_each_member's_sign": {"agree": 8, "disagree": 0}, "on_each_pair's_order": {"agree": 19, "disagree": 0, "too_close_to_tell": 9}, "mean_difference": 0.0338, "mean_absolute_difference_as_percent_of_the_mean_size": 9.7, "mean_absolute_difference_in_changes_between_members_as_percent_of_their_mean_size": 16.3}}}, {"quantity": "the Ga 2p shift of an atom drawn at random, with the hole, in eV", "methods_and_checks": ["Plane-wave PAW DFT in VASP 6.6.1, with the potentials In_d, Ga_d_GW, Zn, O and H, at 450 eV, in a periodic amorphous cell of about 72 metal atoms, made self-consistent at the one k-point (¼, ¼, ¼). Each run begins with a rough one in PBEsol, which in a charged cell gives a BRMIX warning, as it starts from neutral atoms. Every run is a single point at a structure that r²SCAN relaxed in our DFT code, in a cell that a learned potential had quenched. r²SCAN and LAK are meta-GGAs, and HSE06 is a screened hybrid. A shift is a core electron's binding energy, as XPS sees it, less its element's mean in the perfect cell. An initial-state shift has no hole, and is that of the depth of r²SCAN's 1s level, for the metals too. A shift with the hole comes from the cost in total energy of taking an electron from one atom's O 1s, In 3d, Ga 2p or Zn 2p shell and out of the cell, while the valence electrons relax, without spin, and the atoms and the other core electrons are held. That cost less the 1s level's depth is set against its mean over eight O, or two atoms of that metal, drawn at random from the perfect cell, and the difference is added to the initial-state shift. So a cell's drawn atoms of one element have the same mean shift in every method, and the methods' agreement on the metals is partly by construction. The crystals were relaxed in r²SCAN in VASP, and then run likewise. In, Ga and Zn count as bonded to O within 2.65, 2.35 and 2.5 Å, and to H within 2.45, 2.2 and 2.25, and H to O within 1.3. An initial-state shift can have the wrong sign beside a defect: in our first 450 or so defects, r²SCAN's hole added 0.4 to 1.0 eV at a hydroxyl, and took 0.3 to 1.0 eV from a metal with trapped electrons, 0.2 ± 0.1 from a hydride's metal and 0.1 ± 0.2 from an O beside a vacancy. Beside a charged defect that was alone, with no free carriers, the shifts would be roughly 0.2 eV higher for each positive charge and lower for each negative one, which can be 100% of them, and that isn't added. The few drawn atoms leave the zero of the shifts with a hole unsure by about 0.04 eV, or 8% of a shift of 0.5 eV. In five defects' cells, a cutoff of 600 eV or four k-points moved r²SCAN's shifts by at most 0.01 eV, or 2% of their mean size. Between gases, such shifts were within about 5% of those of PySCF with all electrons, though each metal had only two or three gases. No larger cell was tried, and no second code has repeated a film. Against hydroxyls' measured O 1s shifts in eight crystalline hydroxides and oxyhydroxides, r²SCAN's were 14% (0.16 eV) off on average, mostly too small, which passes our bar of 25%. LAK's and HSE06's were 12% off. In amorphous InGaZnO₄, ZnGa₂O₄ and ZnAl₂O₄, seven separations of O 1s from a metal's line, less the same in that metal's own oxide, were 92% (0.23 eV) off in r²SCAN, which misses that bar, though the sources themselves scatter by 0.1 to 0.3 eV. The shifts of metal–metal bonds in GaSe and InSe had the right sign and were 33% too small, but are too few for a test. No shift at a vacancy or a hydride was checked."], "members": [{"member": "cell 1, Ga 29 (4 O)", "r²SCAN": 0.0, "LAK": 0.0, "HSE06": 0.0}, {"member": "cell 1, Ga 45 (4 O)", "r²SCAN": -0.3, "LAK": -0.31, "HSE06": -0.3}, {"member": "cell 2, Ga 37 (4 O)", "r²SCAN": -0.52, "LAK": -0.53, "HSE06": -0.53}, {"member": "cell 2, Ga 44 (4 O)", "r²SCAN": -0.14, "LAK": -0.13, "HSE06": -0.13}, {"member": "cell 3, Ga 32 (4 O)", "r²SCAN": -0.05, "LAK": -0.03, "HSE06": -0.05}, {"member": "cell 3, Ga 46 (4 O)", "r²SCAN": -0.33, "LAK": -0.35, "HSE06": -0.33}, {"member": "cell 4, Ga 29 (4 O)", "r²SCAN": -0.07, "LAK": -0.08, "HSE06": -0.09}, {"member": "cell 4, Ga 35 (4 O)", "r²SCAN": 0.23, "LAK": 0.24, "HSE06": 0.25}, {"member": "cell 5, Ga 24 (4 O)", "r²SCAN": -0.05, "LAK": -0.04, "HSE06": -0.04}, {"member": "cell 5, Ga 40 (4 O)", "r²SCAN": -0.25, "LAK": -0.27, "HSE06": -0.26}, {"member": "cell 6, Ga 29 (5 O)", "r²SCAN": -0.15, "LAK": -0.12, "HSE06": -0.13}, {"member": "cell 6, Ga 42 (4 O)", "r²SCAN": -0.45, "LAK": -0.48, "HSE06": -0.47}, {"member": "cell 7, Ga 29 (4 O)", "r²SCAN": 0.31, "LAK": 0.33, "HSE06": 0.35}, {"member": "cell 7, Ga 37 (4 O)", "r²SCAN": -0.65, "LAK": -0.67, "HSE06": -0.69}, {"member": "cell 8, Ga 27 (4 O)", "r²SCAN": -0.07, "LAK": -0.06, "HSE06": -0.05}, {"member": "cell 8, Ga 47 (4 O)", "r²SCAN": -0.43, "LAK": -0.43, "HSE06": -0.44}], "agreement": {"margin": 0.05, "all methods": {"on_each_member's_sign": {"agree": 12, "disagree": 0, "too_close_to_tell": 4}, "on_each_pair's_order": {"agree": 104, "disagree": 0, "too_close_to_tell": 16}}, "LAK against r²SCAN": {"on_each_member's_sign": {"agree": 13, "disagree": 0, "too_close_to_tell": 3}, "on_each_pair's_order": {"agree": 105, "disagree": 0, "too_close_to_tell": 15}, "mean_difference": -0.000625, "mean_absolute_difference_as_percent_of_the_mean_size": 5.8, "mean_absolute_difference_in_changes_between_members_as_percent_of_their_mean_size": 6.7}, "HSE06 against r²SCAN": {"on_each_member's_sign": {"agree": 12, "disagree": 0, "too_close_to_tell": 4}, "on_each_pair's_order": {"agree": 105, "disagree": 0, "too_close_to_tell": 15}, "mean_difference": 0.000625, "mean_absolute_difference_as_percent_of_the_mean_size": 5.7, "mean_absolute_difference_in_changes_between_members_as_percent_of_their_mean_size": 7.4}}}, {"quantity": "the In 3d shift of an atom drawn at random, with the hole, in eV", "methods_and_checks": ["Plane-wave PAW DFT in VASP 6.6.1, with the potentials In_d, Ga_d_GW, Zn, O and H, at 450 eV, in a periodic amorphous cell of about 72 metal atoms, made self-consistent at the one k-point (¼, ¼, ¼). Each run begins with a rough one in PBEsol, which in a charged cell gives a BRMIX warning, as it starts from neutral atoms. Every run is a single point at a structure that r²SCAN relaxed in our DFT code, in a cell that a learned potential had quenched. r²SCAN and LAK are meta-GGAs, and HSE06 is a screened hybrid. A shift is a core electron's binding energy, as XPS sees it, less its element's mean in the perfect cell. An initial-state shift has no hole, and is that of the depth of r²SCAN's 1s level, for the metals too. A shift with the hole comes from the cost in total energy of taking an electron from one atom's O 1s, In 3d, Ga 2p or Zn 2p shell and out of the cell, while the valence electrons relax, without spin, and the atoms and the other core electrons are held. That cost less the 1s level's depth is set against its mean over eight O, or two atoms of that metal, drawn at random from the perfect cell, and the difference is added to the initial-state shift. So a cell's drawn atoms of one element have the same mean shift in every method, and the methods' agreement on the metals is partly by construction. The crystals were relaxed in r²SCAN in VASP, and then run likewise. In, Ga and Zn count as bonded to O within 2.65, 2.35 and 2.5 Å, and to H within 2.45, 2.2 and 2.25, and H to O within 1.3. An initial-state shift can have the wrong sign beside a defect: in our first 450 or so defects, r²SCAN's hole added 0.4 to 1.0 eV at a hydroxyl, and took 0.3 to 1.0 eV from a metal with trapped electrons, 0.2 ± 0.1 from a hydride's metal and 0.1 ± 0.2 from an O beside a vacancy. Beside a charged defect that was alone, with no free carriers, the shifts would be roughly 0.2 eV higher for each positive charge and lower for each negative one, which can be 100% of them, and that isn't added. The few drawn atoms leave the zero of the shifts with a hole unsure by about 0.04 eV, or 8% of a shift of 0.5 eV. In five defects' cells, a cutoff of 600 eV or four k-points moved r²SCAN's shifts by at most 0.01 eV, or 2% of their mean size. Between gases, such shifts were within about 5% of those of PySCF with all electrons, though each metal had only two or three gases. No larger cell was tried, and no second code has repeated a film. Against hydroxyls' measured O 1s shifts in eight crystalline hydroxides and oxyhydroxides, r²SCAN's were 14% (0.16 eV) off on average, mostly too small, which passes our bar of 25%. LAK's and HSE06's were 12% off. In amorphous InGaZnO₄, ZnGa₂O₄ and ZnAl₂O₄, seven separations of O 1s from a metal's line, less the same in that metal's own oxide, were 92% (0.23 eV) off in r²SCAN, which misses that bar, though the sources themselves scatter by 0.1 to 0.3 eV. The shifts of metal–metal bonds in GaSe and InSe had the right sign and were 33% too small, but are too few for a test. No shift at a vacancy or a hydride was checked."], "members": [{"member": "cell 1, In 17 (5 O)", "r²SCAN": -0.02, "LAK": 0.0, "HSE06": -0.03}, {"member": "cell 1, In 5 (5 O)", "r²SCAN": -0.05, "LAK": -0.07, "HSE06": -0.04}, {"member": "cell 2, In 18 (6 O)", "r²SCAN": -0.51, "LAK": -0.51, "HSE06": -0.54}, {"member": "cell 2, In 23 (5 O)", "r²SCAN": 0.03, "LAK": 0.03, "HSE06": 0.06}, {"member": "cell 3, In 1 (4 O)", "r²SCAN": 0.4, "LAK": 0.4, "HSE06": 0.43}, {"member": "cell 3, In 14 (5 O)", "r²SCAN": -0.35, "LAK": -0.35, "HSE06": -0.38}, {"member": "cell 4, In 10 (5 O)", "r²SCAN": -0.24, "LAK": -0.26, "HSE06": -0.23}, {"member": "cell 4, In 9 (5 O)", "r²SCAN": -0.22, "LAK": -0.2, "HSE06": -0.23}, {"member": "cell 5, In 15 (6 O)", "r²SCAN": -0.14, "LAK": -0.13, "HSE06": -0.17}, {"member": "cell 5, In 20 (5 O)", "r²SCAN": 0.15, "LAK": 0.14, "HSE06": 0.18}, {"member": "cell 6, In 11 (5 O)", "r²SCAN": -0.44, "LAK": -0.45, "HSE06": -0.45}, {"member": "cell 6, In 18 (5 O)", "r²SCAN": -0.06, "LAK": -0.05, "HSE06": -0.05}, {"member": "cell 7, In 10 (4 O)", "r²SCAN": 0.37, "LAK": 0.37, "HSE06": 0.42}, {"member": "cell 7, In 20 (5 O)", "r²SCAN": -0.31, "LAK": -0.3, "HSE06": -0.35}, {"member": "cell 8, In 1 (5 O)", "r²SCAN": -0.13, "LAK": -0.13, "HSE06": -0.12}, {"member": "cell 8, In 22 (5 O)", "r²SCAN": -0.14, "LAK": -0.14, "HSE06": -0.15}], "agreement": {"margin": 0.05, "all methods": {"on_each_member's_sign": {"agree": 12, "disagree": 0, "too_close_to_tell": 4}, "on_each_pair's_order": {"agree": 109, "disagree": 0, "too_close_to_tell": 11}}, "LAK against r²SCAN": {"on_each_member's_sign": {"agree": 12, "disagree": 0, "too_close_to_tell": 4}, "on_each_pair's_order": {"agree": 109, "disagree": 0, "too_close_to_tell": 11}, "mean_difference": 0.000625, "mean_absolute_difference_as_percent_of_the_mean_size": 3.7, "mean_absolute_difference_in_changes_between_members_as_percent_of_their_mean_size": 4.5}, "HSE06 against r²SCAN": {"on_each_member's_sign": {"agree": 12, "disagree": 0, "too_close_to_tell": 4}, "on_each_pair's_order": {"agree": 110, "disagree": 0, "too_close_to_tell": 10}, "mean_difference": 0.000625, "mean_absolute_difference_as_percent_of_the_mean_size": 9.8, "mean_absolute_difference_in_changes_between_members_as_percent_of_their_mean_size": 10.3}}}, {"quantity": "the O 1s shift of an atom drawn at random, with the hole, in eV", "methods_and_checks": ["Plane-wave PAW DFT in VASP 6.6.1, with the potentials In_d, Ga_d_GW, Zn, O and H, at 450 eV, in a periodic amorphous cell of about 72 metal atoms, made self-consistent at the one k-point (¼, ¼, ¼). Each run begins with a rough one in PBEsol, which in a charged cell gives a BRMIX warning, as it starts from neutral atoms. Every run is a single point at a structure that r²SCAN relaxed in our DFT code, in a cell that a learned potential had quenched. r²SCAN and LAK are meta-GGAs, and HSE06 is a screened hybrid. A shift is a core electron's binding energy, as XPS sees it, less its element's mean in the perfect cell. An initial-state shift has no hole, and is that of the depth of r²SCAN's 1s level, for the metals too. A shift with the hole comes from the cost in total energy of taking an electron from one atom's O 1s, In 3d, Ga 2p or Zn 2p shell and out of the cell, while the valence electrons relax, without spin, and the atoms and the other core electrons are held. That cost less the 1s level's depth is set against its mean over eight O, or two atoms of that metal, drawn at random from the perfect cell, and the difference is added to the initial-state shift. So a cell's drawn atoms of one element have the same mean shift in every method, and the methods' agreement on the metals is partly by construction. The crystals were relaxed in r²SCAN in VASP, and then run likewise. In, Ga and Zn count as bonded to O within 2.65, 2.35 and 2.5 Å, and to H within 2.45, 2.2 and 2.25, and H to O within 1.3. An initial-state shift can have the wrong sign beside a defect: in our first 450 or so defects, r²SCAN's hole added 0.4 to 1.0 eV at a hydroxyl, and took 0.3 to 1.0 eV from a metal with trapped electrons, 0.2 ± 0.1 from a hydride's metal and 0.1 ± 0.2 from an O beside a vacancy. Beside a charged defect that was alone, with no free carriers, the shifts would be roughly 0.2 eV higher for each positive charge and lower for each negative one, which can be 100% of them, and that isn't added. The few drawn atoms leave the zero of the shifts with a hole unsure by about 0.04 eV, or 8% of a shift of 0.5 eV. In five defects' cells, a cutoff of 600 eV or four k-points moved r²SCAN's shifts by at most 0.01 eV, or 2% of their mean size. Between gases, such shifts were within about 5% of those of PySCF with all electrons, though each metal had only two or three gases. No larger cell was tried, and no second code has repeated a film. Against hydroxyls' measured O 1s shifts in eight crystalline hydroxides and oxyhydroxides, r²SCAN's were 14% (0.16 eV) off on average, mostly too small, which passes our bar of 25%. LAK's and HSE06's were 12% off. In amorphous InGaZnO₄, ZnGa₂O₄ and ZnAl₂O₄, seven separations of O 1s from a metal's line, less the same in that metal's own oxide, were 92% (0.23 eV) off in r²SCAN, which misses that bar, though the sources themselves scatter by 0.1 to 0.3 eV. The shifts of metal–metal bonds in GaSe and InSe had the right sign and were 33% too small, but are too few for a test. No shift at a vacancy or a hydride was checked."], "members": [{"member": "cell 1, O 121 (InGaZn)", "r²SCAN": -0.11, "LAK": -0.11, "HSE06": -0.12}, {"member": "cell 1, O 125 (InZn2)", "r²SCAN": -0.14, "LAK": -0.16, "HSE06": -0.17}, {"member": "cell 1, O 133 (In4)", "r²SCAN": -0.06, "LAK": -0.06, "HSE06": -0.05}, {"member": "cell 1, O 154 (InGaZn)", "r²SCAN": -0.33, "LAK": -0.37, "HSE06": -0.37}, {"member": "cell 1, O 72 (In2Ga)", "r²SCAN": -0.05, "LAK": -0.02, "HSE06": -0.05}, {"member": "cell 1, O 73 (Ga2Zn)", "r²SCAN": 0.54, "LAK": 0.54, "HSE06": 0.55}, {"member": "cell 1, O 78 (InGa2)", "r²SCAN": 0.62, "LAK": 0.66, "HSE06": 0.66}, {"member": "cell 1, O 89 (In2Ga)", "r²SCAN": 0.17, "LAK": 0.17, "HSE06": 0.2}, {"member": "cell 2, O 100 (InGaZn2)", "r²SCAN": 0.48, "LAK": 0.48, "HSE06": 0.47}, {"member": "cell 2, O 107 (InZn2)", "r²SCAN": -0.63, "LAK": -0.65, "HSE06": -0.68}, {"member": "cell 2, O 147 (InGa2)", "r²SCAN": 0.56, "LAK": 0.57, "HSE06": 0.58}, {"member": "cell 2, O 162 (In2Ga)", "r²SCAN": -0.16, "LAK": -0.17, "HSE06": -0.15}, {"member": "cell 2, O 165 (Ga2Zn)", "r²SCAN": 0.62, "LAK": 0.63, "HSE06": 0.63}, {"member": "cell 2, O 166 (In3Ga)", "r²SCAN": -0.05, "LAK": -0.02, "HSE06": -0.04}, {"member": "cell 2, O 72 (InGaZn)", "r²SCAN": -0.13, "LAK": -0.14, "HSE06": -0.13}, {"member": "cell 2, O 97 (In2Zn)", "r²SCAN": -0.64, "LAK": -0.66, "HSE06": -0.65}, {"member": "cell 3, O 104 (InZn3)", "r²SCAN": -0.32, "LAK": -0.35, "HSE06": -0.34}, {"member": "cell 3, O 131 (In3Zn)", "r²SCAN": 0.03, "LAK": 0.02, "HSE06": 0.04}, {"member": "cell 3, O 138 (InGaZn)", "r²SCAN": 0.0, "LAK": -0.01, "HSE06": 0.0}, {"member": "cell 3, O 143 (InGaZn)", "r²SCAN": -0.08, "LAK": -0.06, "HSE06": -0.08}, {"member": "cell 3, O 159 (InZn2)", "r²SCAN": -0.27, "LAK": -0.29, "HSE06": -0.3}, {"member": "cell 3, O 79 (InGaZn)", "r²SCAN": -0.2, "LAK": -0.2, "HSE06": -0.19}, {"member": "cell 3, O 81 (InGa2)", "r²SCAN": 0.62, "LAK": 0.66, "HSE06": 0.67}, {"member": "cell 3, O 84 (Ga2Zn)", "r²SCAN": 0.2, "LAK": 0.2, "HSE06": 0.2}, {"member": "cell 4, O 119 (In2Zn)", "r²SCAN": -0.09, "LAK": -0.07, "HSE06": -0.09}, {"member": "cell 4, O 135 (In2Ga)", "r²SCAN": -0.17, "LAK": -0.16, "HSE06": -0.16}, {"member": "cell 4, O 139 (InGaZn)", "r²SCAN": -0.46, "LAK": -0.47, "HSE06": -0.49}, {"member": "cell 4, O 151 (InGa2)", "r²SCAN": 0.51, "LAK": 0.51, "HSE06": 0.53}, {"member": "cell 4, O 155 (In2GaZn)", "r²SCAN": 0.4, "LAK": 0.41, "HSE06": 0.4}, {"member": "cell 4, O 77 (Ga2Zn)", "r²SCAN": -0.23, "LAK": -0.26, "HSE06": -0.24}, {"member": "cell 4, O 79 (InGaZn)", "r²SCAN": 0.16, "LAK": 0.15, "HSE06": 0.18}, {"member": "cell 4, O 86 (In2Ga)", "r²SCAN": -0.57, "LAK": -0.55, "HSE06": -0.58}, {"member": "cell 5, O 109 (In2Ga)", "r²SCAN": -0.05, "LAK": -0.01, "HSE06": -0.03}, {"member": "cell 5, O 115 (InZn3)", "r²SCAN": 0.21, "LAK": 0.17, "HSE06": 0.2}, {"member": "cell 5, O 117 (Ga2Zn)", "r²SCAN": 0.83, "LAK": 0.84, "HSE06": 0.85}, {"member": "cell 5, O 157 (Ga3)", "r²SCAN": -0.19, "LAK": -0.16, "HSE06": -0.19}, {"member": "cell 5, O 76 (GaZn2)", "r²SCAN": 0.25, "LAK": 0.25, "HSE06": 0.22}, {"member": "cell 5, O 80 (In3Zn)", "r²SCAN": -0.28, "LAK": -0.3, "HSE06": -0.27}, {"member": "cell 5, O 90 (In2Ga)", "r²SCAN": -0.44, "LAK": -0.43, "HSE06": -0.43}, {"member": "cell 5, O 96 (Ga2Zn)", "r²SCAN": 0.36, "LAK": 0.35, "HSE06": 0.36}, {"member": "cell 6, O 100 (In2GaZn)", "r²SCAN": 0.03, "LAK": 0.03, "HSE06": 0.06}, {"member": "cell 6, O 110 (Zn3)", "r²SCAN": -0.3, "LAK": -0.32, "HSE06": -0.37}, {"member": "cell 6, O 111 (In2Zn)", "r²SCAN": -0.69, "LAK": -0.69, "HSE06": -0.71}, {"member": "cell 6, O 122 (In2Zn2)", "r²SCAN": -0.26, "LAK": -0.3, "HSE06": -0.26}, {"member": "cell 6, O 130 (In2Ga)", "r²SCAN": -0.36, "LAK": -0.33, "HSE06": -0.35}, {"member": "cell 6, O 143 (InGa2)", "r²SCAN": -0.08, "LAK": -0.07, "HSE06": -0.09}, {"member": "cell 6, O 76 (Ga2Zn)", "r²SCAN": 0.13, "LAK": 0.11, "HSE06": 0.14}, {"member": "cell 6, O 77 (In3)", "r²SCAN": -0.14, "LAK": -0.12, "HSE06": -0.11}, {"member": "cell 7, O 104 (InGa2)", "r²SCAN": 0.18, "LAK": 0.19, "HSE06": 0.21}, {"member": "cell 7, O 116 (Ga3)", "r²SCAN": 0.52, "LAK": 0.54, "HSE06": 0.52}, {"member": "cell 7, O 118 (InGaZn)", "r²SCAN": -0.26, "LAK": -0.25, "HSE06": -0.27}, {"member": "cell 7, O 141 (InGaZn)", "r²SCAN": 0.06, "LAK": 0.07, "HSE06": 0.06}, {"member": "cell 7, O 147 (InGaZn)", "r²SCAN": -0.32, "LAK": -0.34, "HSE06": -0.32}, {"member": "cell 7, O 148 (InGaZn)", "r²SCAN": 0.14, "LAK": 0.15, "HSE06": 0.16}, {"member": "cell 7, O 150 (InGaZn)", "r²SCAN": -0.07, "LAK": -0.09, "HSE06": -0.07}, {"member": "cell 7, O 84 (InZn2)", "r²SCAN": -0.59, "LAK": -0.62, "HSE06": -0.62}, {"member": "cell 8, O 100 (InGaZn2)", "r²SCAN": 0.48, "LAK": 0.48, "HSE06": 0.54}, {"member": "cell 8, O 116 (InGaZn)", "r²SCAN": -0.2, "LAK": -0.19, "HSE06": -0.21}, {"member": "cell 8, O 127 (In2Ga)", "r²SCAN": -0.17, "LAK": -0.13, "HSE06": -0.14}, {"member": "cell 8, O 149 (GaZn2)", "r²SCAN": -0.44, "LAK": -0.46, "HSE06": -0.5}, {"member": "cell 8, O 154 (In2Zn)", "r²SCAN": -0.9, "LAK": -0.91, "HSE06": -0.91}, {"member": "cell 8, O 155 (In2GaZn)", "r²SCAN": -0.06, "LAK": -0.07, "HSE06": -0.07}, {"member": "cell 8, O 83 (InGaZn2)", "r²SCAN": -0.22, "LAK": -0.23, "HSE06": -0.22}, {"member": "cell 8, O 86 (InGaZn2)", "r²SCAN": -0.14, "LAK": -0.15, "HSE06": -0.15}], "agreement": {"margin": 0.05, "all methods": {"on_each_member's_sign": {"agree": 57, "disagree": 0, "too_close_to_tell": 7}, "on_each_pair's_order": {"agree": 1791, "disagree": 0, "too_close_to_tell": 225}}, "LAK against r²SCAN": {"on_each_member's_sign": {"agree": 58, "disagree": 0, "too_close_to_tell": 6}, "on_each_pair's_order": {"agree": 1804, "disagree": 0, "too_close_to_tell": 212}, "mean_difference": -0.000313, "mean_absolute_difference_as_percent_of_the_mean_size": 5.4, "mean_absolute_difference_in_changes_between_members_as_percent_of_their_mean_size": 5.5}, "HSE06 against r²SCAN": {"on_each_member's_sign": {"agree": 57, "disagree": 0, "too_close_to_tell": 7}, "on_each_pair's_order": {"agree": 1810, "disagree": 0, "too_close_to_tell": 206}, "mean_difference": 0.000156, "mean_absolute_difference_as_percent_of_the_mean_size": 5.6, "mean_absolute_difference_in_changes_between_members_as_percent_of_their_mean_size": 6.2}}}, {"quantity": "the Zn 2p shift of an atom drawn at random, with the hole, in eV", "methods_and_checks": ["Plane-wave PAW DFT in VASP 6.6.1, with the potentials In_d, Ga_d_GW, Zn, O and H, at 450 eV, in a periodic amorphous cell of about 72 metal atoms, made self-consistent at the one k-point (¼, ¼, ¼). Each run begins with a rough one in PBEsol, which in a charged cell gives a BRMIX warning, as it starts from neutral atoms. Every run is a single point at a structure that r²SCAN relaxed in our DFT code, in a cell that a learned potential had quenched. r²SCAN and LAK are meta-GGAs, and HSE06 is a screened hybrid. A shift is a core electron's binding energy, as XPS sees it, less its element's mean in the perfect cell. An initial-state shift has no hole, and is that of the depth of r²SCAN's 1s level, for the metals too. A shift with the hole comes from the cost in total energy of taking an electron from one atom's O 1s, In 3d, Ga 2p or Zn 2p shell and out of the cell, while the valence electrons relax, without spin, and the atoms and the other core electrons are held. That cost less the 1s level's depth is set against its mean over eight O, or two atoms of that metal, drawn at random from the perfect cell, and the difference is added to the initial-state shift. So a cell's drawn atoms of one element have the same mean shift in every method, and the methods' agreement on the metals is partly by construction. The crystals were relaxed in r²SCAN in VASP, and then run likewise. In, Ga and Zn count as bonded to O within 2.65, 2.35 and 2.5 Å, and to H within 2.45, 2.2 and 2.25, and H to O within 1.3. An initial-state shift can have the wrong sign beside a defect: in our first 450 or so defects, r²SCAN's hole added 0.4 to 1.0 eV at a hydroxyl, and took 0.3 to 1.0 eV from a metal with trapped electrons, 0.2 ± 0.1 from a hydride's metal and 0.1 ± 0.2 from an O beside a vacancy. Beside a charged defect that was alone, with no free carriers, the shifts would be roughly 0.2 eV higher for each positive charge and lower for each negative one, which can be 100% of them, and that isn't added. The few drawn atoms leave the zero of the shifts with a hole unsure by about 0.04 eV, or 8% of a shift of 0.5 eV. In five defects' cells, a cutoff of 600 eV or four k-points moved r²SCAN's shifts by at most 0.01 eV, or 2% of their mean size. Between gases, such shifts were within about 5% of those of PySCF with all electrons, though each metal had only two or three gases. No larger cell was tried, and no second code has repeated a film. Against hydroxyls' measured O 1s shifts in eight crystalline hydroxides and oxyhydroxides, r²SCAN's were 14% (0.16 eV) off on average, mostly too small, which passes our bar of 25%. LAK's and HSE06's were 12% off. In amorphous InGaZnO₄, ZnGa₂O₄ and ZnAl₂O₄, seven separations of O 1s from a metal's line, less the same in that metal's own oxide, were 92% (0.23 eV) off in r²SCAN, which misses that bar, though the sources themselves scatter by 0.1 to 0.3 eV. The shifts of metal–metal bonds in GaSe and InSe had the right sign and were 33% too small, but are too few for a test. No shift at a vacancy or a hydride was checked."], "members": [{"member": "cell 1, Zn 48 (4 O)", "r²SCAN": -0.17, "LAK": -0.19, "HSE06": -0.16}, {"member": "cell 1, Zn 64 (4 O)", "r²SCAN": -0.53, "LAK": -0.51, "HSE06": -0.54}, {"member": "cell 2, Zn 51 (4 O)", "r²SCAN": -0.21, "LAK": -0.21, "HSE06": -0.24}, {"member": "cell 2, Zn 57 (3 O)", "r²SCAN": 0.75, "LAK": 0.75, "HSE06": 0.78}, {"member": "cell 3, Zn 61 (4 O)", "r²SCAN": -0.03, "LAK": -0.04, "HSE06": -0.02}, {"member": "cell 3, Zn 67 (4 O)", "r²SCAN": -0.04, "LAK": -0.03, "HSE06": -0.04}, {"member": "cell 4, Zn 66 (3 O)", "r²SCAN": 0.43, "LAK": 0.43, "HSE06": 0.46}, {"member": "cell 4, Zn 70 (4 O)", "r²SCAN": -0.62, "LAK": -0.62, "HSE06": -0.65}, {"member": "cell 5, Zn 63 (4 O)", "r²SCAN": -0.2, "LAK": -0.2, "HSE06": -0.2}, {"member": "cell 5, Zn 69 (4 O)", "r²SCAN": 0.07, "LAK": 0.07, "HSE06": 0.07}, {"member": "cell 6, Zn 48 (3 O)", "r²SCAN": 0.51, "LAK": 0.52, "HSE06": 0.52}, {"member": "cell 6, Zn 51 (4 O)", "r²SCAN": -0.28, "LAK": -0.28, "HSE06": -0.29}, {"member": "cell 7, Zn 54 (4 O)", "r²SCAN": -0.28, "LAK": -0.27, "HSE06": -0.28}, {"member": "cell 7, Zn 65 (4 O)", "r²SCAN": -0.49, "LAK": -0.5, "HSE06": -0.49}, {"member": "cell 8, Zn 52 (3 O)", "r²SCAN": 0.48, "LAK": 0.47, "HSE06": 0.47}, {"member": "cell 8, Zn 55 (4 O)", "r²SCAN": 0.56, "LAK": 0.57, "HSE06": 0.56}], "agreement": {"margin": 0.05, "all methods": {"on_each_member's_sign": {"agree": 14, "disagree": 0, "too_close_to_tell": 2}, "on_each_pair's_order": {"agree": 109, "disagree": 0, "too_close_to_tell": 11}}, "LAK against r²SCAN": {"on_each_member's_sign": {"agree": 14, "disagree": 0, "too_close_to_tell": 2}, "on_each_pair's_order": {"agree": 111, "disagree": 0, "too_close_to_tell": 9}, "mean_difference": 0.000625, "mean_absolute_difference_as_percent_of_the_mean_size": 1.9, "mean_absolute_difference_in_changes_between_members_as_percent_of_their_mean_size": 2.2}, "HSE06 against r²SCAN": {"on_each_member's_sign": {"agree": 14, "disagree": 0, "too_close_to_tell": 2}, "on_each_pair's_order": {"agree": 109, "disagree": 0, "too_close_to_tell": 11}, "mean_difference": 0.0, "mean_absolute_difference_as_percent_of_the_mean_size": 3.2, "mean_absolute_difference_in_changes_between_members_as_percent_of_their_mean_size": 3.7}}}]}